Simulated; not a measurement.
{"formula": "Pd4Pt7In", "space_group": "P-1", "property": "Bader charges", "method": {"name": "r²SCAN, with Bader's analysis of the density", "program": "our DFT code", "known_error": "In our tests on over 100 crystals, our DFT code's and VASP's mean charges of an element differed by 0.01 e in the median, and by about 0.3 e at most, in perchlorates, where our DFT code's match a calculation with all the electrons."}, "notes": ["Sites are numbered by element in the order of the structure's list, and are given only where an element's atoms differ by 0.05 e or more.", "A Bader charge is not an oxidation state: in a salt it's usually smaller, and in an alloy it also counts how the atoms share the space.", "Our own script averages the atoms' charges, and gives any maximum of the density on a bond between two like atoms of a non-metal or metalloid to those atoms.", "Electrons between the atoms, as in an electride, count as an atom's unless the density has a maximum there.", "The values leave out spin–orbit coupling."], "caution": "The crystal's structure or ground state is in some doubt; see the notes after the results.", "structure": {"cell": {"a": 4.826, "b": 5.575, "c": 7.109, "alpha": 91.12, "beta": 103.17, "gamma": 89.97}, "sites": [["Pd", "2i", 0.2232, 0.0022, 0.6678], ["Pd", "2i", 0.2787, 0.7509, 0.3314], ["Pt", "1a", 0, 0, 0], ["Pt", "2i", 0.2262, 0.5029, 0.6634], ["Pt", "2i", 0.2756, 0.2488, 0.3323], ["Pt", "2i", 0.4983, 0.7529, 0.9966], ["In", "1c", 0, 0.5, 0]], "relaxed_in": "r²SCAN", "starting_structure": "a calculated one from the Alexandria database"}, "values": {"mean_charges_e": {"Pd": 0.08, "Pt": -0.2, "In": 1.12}, "charges_of_unlike_sites_e": {"Pd1": 0.1, "Pd2": 0.05, "Pt1": -0.23, "Pt2": -0.17, "Pt3": -0.19, "Pt4": -0.23}, "mean_basin_volumes_Å3": {"Pd": 14.4, "Pt": 16.6, "In": 12.6}}, "ground_state": {"method": "r²SCAN", "program": "our DFT code", "energy_above_hull_meV_per_atom": 60, "magnetic_order": "ferromagnetic", "kind_of_order_is_decided_in_this_method": false}, "notes_on_the_results": {"notes": ["The remaining notes are on the crystal's structure and ground state.", "The magnetic order is undecided, since the lowest states are too close to rank with confidence. DFT often gives a metal weak moments that the real one lacks, so this one's may not be real.", "The moments vanish in a run with spin–orbit coupling, so the magnetic order that is given may exist only without it."]}, "run_times": {"this_property": ["Our DFT code, r²SCAN single point with Bader charges (12 atoms, 480 k-points, spin-polarised): 2.0 min on 16 vCPUs (AMD EPYC)."]}}